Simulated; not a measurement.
{"formula": "C10H10CuN2O6P2", "space_group": "P-1", "property": "band gap", "method": {"name": "HSE06, without phonons or spin–orbit coupling", "program": "dft", "known_error": "In our tests on nine magnetic oxides of copper, HSE06's gap was always wider than the measured one, by 1.4 eV on average."}, "notes": ["The least direct gap is taken within one spin.", "Excitations within a partly filled d shell can absorb light far below this gap.", "Coordinates of k are in the reciprocal axes of the conventional cell.", "The remaining notes are on the crystal's structure and ground state.", "r²SCAN binds monovalent Cu in oxides too weakly against divalent Cu and the metal, by about 0.1 eV for each Cu atom in our test against measurement. So it makes Cu₂O unstable against CuO and Cu, though the real one is stable.", "r²SCAN+rVV10 can choose the wrong magnetic order, or give one to a crystal that really has none."], "caution": "The crystal's structure or ground state is in some doubt; see the notes after the results.", "structure": {"cell": {"a": 8.279, "b": 8.699, "c": 10.471, "alpha": 66.65, "beta": 69.83, "gamma": 70.95}, "sites": [["N", "2i", 0.1505, 0.1509, 0.0945], ["N", "2i", 0.1588, 0.5331, 0.1627], ["H", "2i", 0.1121, 0.2108, 0.475], ["H", "2i", 0.1518, 0.7664, 0.3522], ["H", "2i", 0.2208, 0.3049, 0.6823], ["H", "2i", 0.2347, 0.8658, 0.6332], ["H", "2i", 0.351, 0.2798, -0.0046], ["H", "2i", 0.3792, 0.6289, 0.0419], ["H", "2i", 0.4276, 0.2079, 0.4319], ["H", "2i", 0.453, 0.7929, 0.3238], ["H", "2i", 0.4335, 0.5791, 0.7896], ["H", "2i", 0.4432, 0.9441, 0.8606], ["Cu", "2i", 0.0064, 0.6862, 0.031], ["C", "2i", 0.0818, 0.421, 0.2827], ["C", "2i", 0.0935, 0.0098, 0.1917], ["C", "2i", 0.1751, 0.3027, 0.3815], ["C", "2i", 0.1999, 0.8789, 0.2752], ["C", "2i", 0.3133, 0.1648, 0.0772], ["C", "2i", 0.3278, 0.5336, 0.1395], ["C", "2i", 0.3517, 0.3009, 0.3568], ["C", "2i", 0.3685, 0.8939, 0.2589], ["C", "2i", 0.4258, 0.0392, 0.1579], ["C", "2i", 0.429, 0.4187, 0.2342], ["P", "2i", 0.1306, 0.989, 0.7975], ["P", "2i", 0.1494, 0.5544, 0.7035], ["O", "2i", 0.1419, 0.1551, 0.8024], ["O", "2i", 0.155, 0.4765, 0.8616], ["O", "2i", 0.1795, 0.8291, 0.9194], ["O", "2i", 0.209, 0.7176, 0.6155], ["O", "2i", 0.2448, 0.9722, 0.6474], ["O", "2i", 0.2537, 0.4192, 0.6223]], "relaxed_in": "r²SCAN+rVV10", "starting_structure": "a measured one from the Crystallography Open Database"}, "values": {"band_gap_eV": 4.31, "gap_type": "between opposite spins", "valence_top_at": "Γ", "conduction_bottom_at": "zone-boundary point k = (0.5, 0, 0.5)", "least_direct_gap_eV": 4.6, "least_direct_gap_at": "zone-boundary point k = (0.5, 0, 0.5)", "sizes_of_the_largest_moments_within_atomic_spheres_μB": {"Cu": 0.75}}, "ground_state": {"method": "r²SCAN+rVV10", "program": "dft", "energy_above_hull_meV_per_atom": 215, "band_gap_eV": 1.91, "magnetic_order": "ferromagnetic", "kind_of_order_is_decided_in_this_method": false}, "notes_on_the_results": {"notes": ["The valence top is in the majority spin, and the conduction bottom in the other.", "The remaining notes are on the crystal's structure and ground state.", "The magnetic order is undecided, since the lowest states are too close to rank with confidence.", "The gap depends on the order: in r²SCAN+rVV10 and on the same k-points, another state, with opposed spins and no net moment, has a gap that is 0.07 eV wider."]}, "run_times": {"this_property": ["HSE06 single point with band energies (62 atoms, 12 k-points, bands at 6 k-points, spin-polarised): 3.1 min on 32 vCPUs (Intel Xeon)."]}}